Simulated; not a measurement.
{"formula": "B17H17S2", "space_group": "P-1", "property": "effective masses", "method": {"name": "r²SCAN+rVV10 without spin–orbit coupling or phonons, as the bare bands' conductivity masses, averaged over each edge's carriers at 300 K", "program": "The DFT code and BoltzTraP2 26.3.1"}, "notes": ["A carrier's mass is the harmonic mean over directions.", "The distance to the next band is the least at one k-point, among the states within 0.1 eV of the edge.", "A density-of-states mass gives the effective density of states at 300 K, and can lie under the conductivity mass where a band isn't parabolic.", "Coordinates of k are in the reciprocal axes of the conventional cell.", "The remaining notes are on the crystal's structure and ground state.", "In a crystal of molecules, the gap in r²SCAN+rVV10 was typically 35 to 45% narrower than by G₀W₀ in our tests."], "values": {"electron_mass_mₑ": 5.3, "electron_masses_by_direction_mₑ": {"at 20° from the normal to the ab plane": 3.0, "at 5° from b": 5.0, "at 32° from a": 29}, "electron_density_of_states_mass_mₑ": 5.4, "effective_density_of_conduction_states_at_300_K_per_cm3": 3.1e+20, "conduction_bottom_at": "zone-boundary point k = (0, 0.5, 0)", "distance_to_the_next_conduction_band_eV": 0.06, "hole_mass_mₑ": 6.6, "hole_masses_by_direction_mₑ": {"at 11° from [11−1]": 4.1, "at 17° from [011]": 6.1, "at 10° from a": 22}, "hole_density_of_states_mass_mₑ": 5.8, "effective_density_of_valence_states_at_300_K_per_cm3": 3.5e+20, "valence_top_at": "zone-boundary point k = (0, 0.5, 0)", "distance_to_the_next_valence_band_eV": 0.01}, "structure": {"cell": {"a": 6.849, "b": 9.621, "c": 11.479, "alpha": 100.58, "beta": 97.32, "gamma": 110.26}, "sites": [["B", "2i", 0.039, 0.1073, 0.2209], ["B", "2i", 0.0666, 0.7564, 0.8133], ["B", "2i", 0.0777, 0.2821, 0.3366], ["B", "2i", 0.1588, 0.6611, 0.6997], ["B", "2i", 0.1795, 0.0687, 0.7795], ["B", "2i", 0.2125, 0.2313, 0.728], ["B", "2i", 0.2193, 0.9509, 0.8665], ["B", "2i", 0.274, 0.0811, 0.6457], ["B", "2i", 0.2934, 0.2663, 0.8844], ["B", "2i", 0.3321, 0.6678, 0.2296], ["B", "2i", 0.3441, 0.8278, 0.8023], ["B", "2i", 0.3611, 0.8142, 0.6538], ["B", "2i", 0.3895, 0.0049, 0.7568], ["B", "2i", 0.4188, 0.6784, 0.082], ["B", "2i", 0.4381, 0.2738, 0.659], ["B", "2i", 0.4442, 0.8603, 0.3314], ["B", "2i", 0.4583, 0.3859, 0.8067], ["H", "2i", 0.0086, 0.6881, 0.8868], ["H", "2i", 0.0597, 0.2561, 0.6935], ["H", "2i", 0.077, 0.133, 0.3365], ["H", "2i", 0.1538, 0.5366, 0.6978], ["H", "2i", 0.19, 0.1063, 0.181], ["H", "2i", 0.1744, 0.0047, 0.5486], ["H", "2i", 0.1575, 0.5862, 0.2292], ["H", "2i", 0.2011, 0.312, 0.9533], ["H", "2i", 0.2528, 0.3756, 0.3722], ["H", "2i", 0.2608, 1.0003, 0.9731], ["H", "2i", 0.2973, 0.6001, -0.0086], ["H", "2i", 0.3473, 0.9034, 0.3978], ["H", "2i", 0.4155, 0.2208, 0.9493], ["H", "2i", 0.4468, 0.3262, 0.573], ["H", "2i", 0.4872, 0.8247, 0.8706], ["H", "2i", 0.4851, 0.517, 0.8195], ["H", "2i", 0.511, 0.8089, 0.615], ["S", "2i", 0.0995, 0.712, 0.5475], ["S", "2i", 0.325, 0.8411, 0.1583]], "relaxed_in": "r²SCAN+rVV10", "starting_structure": "a measured one from the Crystallography Open Database"}, "ground_state": {"method": "r²SCAN+rVV10", "program": "dft", "energy_above_hull_meV_per_atom": 43, "magnetic_order": "none"}, "notes_on_the_results": {"on_the_method": {"known_error": "We have no test on crystals of molecules or on bands as narrow as its electrons' and holes', whose masses depend strongly on the functional, and whose real carriers often hop as small polarons."}}, "run_times": {"this_property": ["r²SCAN+rVV10 single point with band energies, 5 runs (72 atoms, 18 k-points): from 11 s (bands at 46 k-points) to 2.6 min (bands at 320 k-points) on 16 vCPUs, summing to 5.0 min.", "BoltzTraP2, band interpolation and Boltzmann transport (72 atoms, 5 bands, 377 irreducible k-points): 7 s on 4 vCPUs (AMD EPYC).", "Together these used 81 vCPU-minutes."]}}